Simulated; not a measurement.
{"formula": "IrTaO4", "space_group": "I4_1md", "property": "relaxed structure and formation energy", "method": {"name": "r²SCAN", "program": "dft", "known_error": "On oxides and halides in our tests, it missed measured formation enthalpies by 0.07 eV per atom and volumes by 1% on average. Its competing phases and elements may have used any of our builds. Put on one zero, their energies agreed within 0.13 meV per atom in nine of ten, but about one magnetic run in fifty ended in another state."}, "notes": ["A learned potential took the relaxation's first steps, and DFT finished it. No distortion of lower symmetry was looked for, except any that an order of spins or orbitals brings, so the crystal may be unstable against one.", "The values with spin–orbit coupling rest on a further run, with no atom moved. All the others leave it out.", "The hull is built from a list of measured and predicted phases of these elements, in the same method. Most of those were relaxed by a learned potential and then loosely by DFT, which in a few left the potential's cell as it was.", "In our tests the cohesive energies of 22 transition metals missed by 0.4 eV per atom on average, and a compound carries its elements' errors in proportion.", "A label such as O1 counts that element's sites, in the structure's order.", "The formation energy is relative to fcc Ir, bcc Ta and O₂ molecules.", "Our list of phases has no other structure of this formula, so none was compared.", "In our tests on compounds of Rh, Ir, Pd, Pt or Au with oxygen or a halogen, the gap in r²SCAN was typically 30 to 50% narrower than HSE06's, which may itself be too wide.", "With spin–orbit coupling a gap in r²SCAN is usually too narrow, so it needn't be nearer the real one than the gap without."], "structure": {"cell": {"a": 6.756, "c": 5.97}, "sites": [["Ir", "4a", 0, 0, 0], ["Ta", "4a", 0, 0, 0.4809], ["O", "8b", 0, 0.1978, 0.7387], ["O", "8b", 0, 0.2054, 0.2591]], "relaxed_in": "r²SCAN", "before_relaxation": {"source": "a calculated one from the Alexandria database", "space_group": "I4_1md", "cell": {"a": 6.839, "c": 5.99}, "sites": [["Ir", "4a", 0, 0, 0], ["Ta", "4a", 0, 0, 0.4798], ["O", "8b", 0, 0.1975, 0.7377], ["O", "8b", 0, 0.2071, 0.2591]]}}, "values": {"formation_energy_eV_per_atom": -2.064, "energy_above_hull_meV_per_atom": 95, "cohesive_energy_eV_per_atom": 6.47, "band_gap_eV": 1.4, "gap_is_direct": true, "least_direct_gap_eV": 1.4, "density_g_per_cm3": 10.66, "volume_Å3_per_atom": 11.35, "magnetic_order": "none", "formation_energy_with_spin_orbit_eV_per_atom": -2.071, "band_gap_with_spin_orbit_eV": 1.25, "least_direct_gap_with_spin_orbit_eV": 1.26, "dimensions_of_bonding": 3, "is_polar": true, "nearest_neighbours_Å": {"Ta–O": 1.92, "Ir–O": 1.99}, "neighbours": {"Ir": "6 O (2 at 1.99, 2 at 2.05 and 2 at 2.08 Å) [IrO₆ octahedron, angles 81 to 98°]", "Ta": "6 O (2 at 1.92 and 4 at 2.04 Å) [TaO₆ octahedron, angles 82 to 93°]", "O1": "2 Ta at 2.04 Å and 1 Ir at 2.05 Å", "O2": "1 Ta at 1.92 Å and 2 Ir at 1.99 and 2.08 Å"}, "shortest_distances_of_other_pairs_Å": {"Ir–Ta": 2.87, "Ir–Ir": 3.69, "Ta–Ta": 3.69}, "lowest_mixture_of_other_formulas": [{"formula": "Ta2O5", "space_group": "C2/c", "share_of_atoms": 0.583, "formation_energy_eV_per_atom": -3.09, "structure_is_by_analogy": true}, {"formula": "IrO2", "space_group": "P4_2/mnm", "share_of_atoms": 0.375, "formation_energy_eV_per_atom": -0.949, "structure_is_from": "the Materials Project"}, {"formula": "Ir", "share_of_atoms": 0.042}], "energy_above_that_mixture_meV_per_atom": 95}, "notes_on_the_results": {"notes": ["Through its 6 O, Ir shares edges with 2 Ta, and corners with 4 Ir (Ir–O–Ir 130°) and 4 Ta. Through its 6 O, Ta shares edges with 2 Ir, and corners with 4 Ir and 4 Ta (Ta–O–Ta 130°).", "The relaxed crystal is itself among the listed phases, one built by analogy with a form of RhTaO₄.", "No moments survive from a start with parallel spins.", "The band gap is direct, at a point near k = (0, 0, 0.66). The conduction bands are as low at a point near k = (0.1, 0.08, 0.64), to within 0.01 eV. Here k is in the reciprocal axes of the conventional cell."]}, "run_times": {"relaxation_and_ground_state": ["The learned potential PET-MAD, first guess at the structure, which DFT may not use (12 atoms): 13 s on 4 vCPUs (AMD EPYC).", "r²SCAN single point, 3 runs (12 atoms): from 6 s (45 k-points) to 13 s (4×4×4 k-mesh, spin-polarised) on 4 vCPUs (AMD EPYC), summing to 31 s.", "r²SCAN relaxation (12 atoms, 4×4×4 k-mesh, 6 steps): 14 s on 4 vCPUs (AMD EPYC).", "r²SCAN single point with band energies, 4 runs (12 atoms, 4×4×4 k-mesh): from 9 s (bands at 17 k-points) to 15 s (bands at 52 k-points) on 4 vCPUs (AMD EPYC), summing to 44 s.", "r²SCAN+SOC single point with band energies (12 atoms, 45 k-points, bands at 13 k-points): 21 s on 4 vCPUs (AMD EPYC).", "r²SCAN+SOC single point with band energies (12 atoms, 45 k-points, with a search for the band edges over many further k-points): 15 s on 16 vCPUs (AMD EPYC).", "Together these used 12 vCPU-minutes."]}}